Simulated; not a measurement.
{"formula": "Au2BiSb2", "space_group": "R-3m", "property": "Mössbauer parameters", "of": {"nucleus": "121Sb"}, "method": {"name": "r²SCAN+rVV10", "program": "dft", "known_error": "In our tests its isomer shifts missed 16 measured ones by 0.5 mm/s on average, and its quadrupole couplings missed 83 measured ones of various elements, three of them Sb's, by 10% in the median."}, "notes": ["The parameters are for atoms at rest. Velocities are for the γ ray of 37.13 keV. The coupling is eQVzz, for the ground level's tabulated quadrupole moment Q of −543 mb (Stone, IAEA, INDC(NDS)-0833, 2021).", "The isomer shift is against InSb, from the density at the nucleus by a straight line that is fitted to the measured shifts of 16 sites. In our tests that line put InSb itself at +0.47 mm/s, and not at zero. How well it ranks similar crystals hasn't been tested.", "Spin–orbit coupling is left out, which can move the gradients at and beside Au, Bi and Sb. In our tests it moved some heavy elements' by next to nothing, and Bi's in Bi₂Se₃ by over half."], "values": {"sites": {"Sb": {"isomer_shift_mm_per_s": -1.38, "quadrupole_coupling_mm_per_s": -5.16, "Vzz_1e21_V_per_m2": 11.8, "asymmetry": 0, "Vzz_axis": "along c (towards a neighbouring Sb)"}}}, "structure": {"cell": {"a": 4.409, "c": 24.145}, "sites": [["Au", "6c", 0, 0, 0.2624], ["Bi", "3a", 0, 0, 0], ["Sb", "6c", 0, 0, 0.441]], "relaxed_in": "r²SCAN+rVV10", "starting_structure": "a calculated one from the Alexandria database"}, "ground_state": {"method": "r²SCAN+rVV10", "program": "dft", "energy_above_hull_meV_per_atom": 60, "magnetic_order": "none"}, "notes_on_the_results": {"notes": ["By Löwdin's projections, Sb's valence shell holds 1.79 s and 3.40 p electrons, of which the p orbital along the axis of Vzz holds 1.00 electrons, and the two across it 1.20 each on average. These counts move charge from anions to cations, so they compare only between sites with like neighbours, and to about 0.03 electron. In our tests such counts followed large changes of a gradient, but not always those of about 10%. In a few test crystals an s electron was worth about −19 mm/s of shift, and a p electron +1."]}, "run_times": {"this_property": ["r²SCAN+rVV10 single point with electric field gradients, 2 runs (5 atoms): 8 s (1,728 k-points) and 12 s (3,200 k-points) on 16 vCPUs (AMD EPYC).", "r²SCAN+rVV10 single point (5 atoms, 864 k-points): 20 s on 4 vCPUs (AMD EPYC).", "Together these used 6.7 vCPU-minutes."]}}